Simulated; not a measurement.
{"formula": "Cu2CdGeTe2S2", "space_group": "C2", "property": "point defect", "of": {"defect": "Al on Ge's site"}, "method": {"name": "r²SCAN supercell at one k-point, searched from several starting structures in PBEsol, corrected for its size, and set against HSE06's band edges", "program": "VASP 6.6.1, with our DFT code for the band edges and the permittivity, and pydefect 0.10.1 for the correction", "known_error": "Twenty-four acceptors' levels were 0.26 eV from measured ones on average, and mostly too deep; formation energies were 0.5 eV off for Schottky and Frenkel pairs, nearly all in halides, and a like calculation of neutral oxygen vacancies was 0.8 eV off."}, "notes": ["Charges from +1 to −1 were calculated, in a supercell of 48 atoms whose images lie 10.8 Å apart. There, at one mean-value k-point, away from Γ, VASP relaxed eight defect structures with PBEsol, and then, with r²SCAN, the best at each charge that the defect held. A relaxation stops, often at its first step in the second functional, once it is predicted to gain under 4 meV more in the first or 8 meV in the second, and that gain is counted. One that runs out of steps may have up to 50 meV left. The size correction (after Kumagai and Oba) uses a static permittivity of 12.1 to 13.6 by axis, from our DFT code's perturbation theory with r²SCAN. That functional gives this crystal a direct gap of only 0.41 eV, so the permittivity is a rough one, from a coarse k-mesh that avoids the points of high symmetry.", "Only the nearest neighbours are listed, so longer bonds may be left out.", "The remaining notes are on the crystal's structure and ground state.", "r²SCAN puts Cu's and Ag's filled d levels too high, so such a compound's gap is typically 0.6 to 1.1 eV too narrow, and can close."], "caution": "Some of these results are doubtful; see the notes after them.", "structure": {"cell": {"a": 12.505, "b": 5.831, "c": 5.839, "beta": 116.08}, "sites": [["Cu", "4c", 0.2502, 0, 0.3031], ["Cd", "2a", 0, 0.479, 0], ["Ge", "2b", 0, 0.0397, 0.5], ["Te", "4c", 0.142, 0.7794, 0.8721], ["S", "4c", 0.1306, 0.2427, 0.3984]], "relaxed_in": "r²SCAN", "starting_structure": "a calculated one from the Open Quantum Materials Database"}, "values": {"host_band_gap_eV": 1.04, "stable_charges": [0, -1], "transition_levels": [{"charges": "0/-1", "above_valence_band_eV": 0.04, "below_conduction_band_eV": 1.01, "kind": "shallow acceptor"}], "formation_energy_with_fermi_level_at_valence_band_top_eV": {"0": 1.25, "-1": 1.29}, "formation_energy_with_fermi_level_in_mid_gap_eV": 0.77, "growth_for_these_energies": {"favours_the_defect": "most", "chemical_potentials_from_elements_at_0_K_eV": {"Al": -2.26, "Ge": 0.0}, "in_equilibrium_with": ["the phases into which the crystal would decompose, in its place", "solid GeTe from Alexandria", "solid Cu₅Ge₂S₇ (structure by analogy)", "solid Cu₅Ge₂Te₇ (structure by analogy)", "solid CuAlS₂ from the Materials Project"]}}, "ground_state": {"method": "r²SCAN", "program": "our DFT code", "energy_above_hull_meV_per_atom": 41, "magnetic_order": "none"}, "notes_on_the_results": {"notes": ["Aligned by the mean electrostatic potential, HSE06's valence-band top lies 0.51 eV below r²SCAN's, and its conduction-band bottom 0.12 eV above r²SCAN's, whose gap is 0.41 eV with the supercell's settings. These values leave out spin–orbit coupling, which narrows the ground state's gap by 0.05 eV. Unless it is said below, a deep level stays put while those edges move, so its depth changes by that edge's shift.", "The level (0/−1) is shallow: no deeper state of its hole was found by a search that began in PBEsol, and a hydrogen-like model with a calculated band mass of 0.45 free-electron masses binds it by roughly 0.036 eV.", "At a charge of −1, it has 2 S at 2.27 Å and 2 Te at 2.62 Å, where Ge had 2 S at 2.30 Å and 2 Te at 2.61 Å.", "These energies put the crystal 41 meV per atom above its competing phases of other formulas, so it is taken as level with them, which narrows the chemical potentials' range or fixes them."]}, "run_times": {"this_property": ["Our DFT code, r²SCAN single point (8 atoms, 48 k-points): 9 s on 4 vCPUs (AMD EPYC).", "Our DFT code, HSE06 single point with band energies (8 atoms, 75 k-points, bands at 1 k-point): 76 s on 16 vCPUs (AMD EPYC).", "Our DFT code, r²SCAN single point with band energies (8 atoms, 5×5×5 k-mesh, bands at 4 k-points): 16 s on 4 vCPUs (AMD EPYC).", "Our DFT code, r²SCAN DFPT permittivity and Born charges with their ground state (8 atoms, 48 k-points): 2.9 min on 16 vCPUs (AMD EPYC).", "Our DFT code, r²SCAN DFPT Γ-point phonons with their ground state (8 atoms, 48 k-points): 14 min on 16 vCPUs (AMD EPYC).", "pydefect, finite-size charge corrections, 7 runs: 2 to 3 s each on 4 vCPUs (AMD EPYC), summing to 19 s.", "Its runs, timed or not, include those on the perfect crystal, and any on an element, but not those behind its hull of competing phases."]}}